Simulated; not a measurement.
{"formula": "In4AsP3", "space_group": "Amm2", "property": "pair of antisites", "of": {"defect": "As and In on each other's sites", "charge": 0}, "method": {"name": "r²SCAN+rVV10 supercell, relaxed in a fixed cell", "program": "dft", "known_error": "It wasn't checked against measurement; in seven tests a larger cell changed it by up to 0.34 eV, and may change it by more where the two atoms aren't neighbours or leave their sites."}, "notes": ["Two nearby atoms of unlike elements, from among As and In, were exchanged in a supercell of 64 atoms that repeats every 11.9 Å, and all atoms were relaxed in the fixed cell.", "Only the neutral defect was calculated, though in a crystal with a gap a charged one may cost less.", "An element's sites are numbered in the order in which the structure lists them."], "caution": "The crystal's structure or ground state is in some doubt; see the notes after the results.", "structure": {"cell": {"a": 4.195, "b": 8.392, "c": 11.87}, "sites": [["In", "2a", 0, 0, 0], ["In", "2a", 0, 0, 0.4955], ["In", "4e", 0.5, 0.2456, 0.2438], ["As", "2b", 0.5, 0, 0.8704], ["P", "2b", 0.5, 0, 0.371], ["P", "4d", 0, 0.2493, 0.6208]], "relaxed_in": "r²SCAN+rVV10", "starting_structure": "a calculated one from the Materials Project"}, "values": {"energy_to_exchange_two_nearby_atoms_eV": 3.24}, "ground_state": {"method": "r²SCAN+rVV10", "program": "dft", "energy_above_hull_meV_per_atom": 4, "magnetic_order": "none"}, "notes_on_the_results": {"notes": ["The cheapest pair is As–In1 (2.60 Å), whose exchange takes 3.24 eV.", "The mean distance to the atoms that were nearest to each site goes from 2.61 to 2.65 Å with In on As's site (3 In and 1 As) and from 2.57 to 2.47 Å with As on In1's site (1 In, 1 As and 2 P, which end at 2.39 to 2.61 Å).", "The crystal's gap in r²SCAN+rVV10 is 0.77 eV, and the swap leaves 4.0 electrons in it, about 0.4 eV above the valence band (from 0.2 to 1.3 eV in this cell).", "A learned potential (PET-OMat) gave DFT its first guesses, and found no other low minimum by pushing the atoms around this pair, leaving aside any in which it goes back. Also relaxed: As–In3 (2.61 Å), 0.22 eV higher. A further pair was relaxed only with that potential, which puts As–In2 (4.92 Å) higher, though it can misrank them.", "The remaining notes are on the crystal's structure and ground state.", "At its size, the gap in r²SCAN+rVV10 is typically 20 to 40% too narrow, by our tests, and can be under half the real one."]}, "run_times": {"this_property": ["The learned potential PET-OMat, relaxations of a supercell with an antisite pair (64 atoms, 3 defect positions): 39 s on 16 vCPUs (AMD EPYC).", "r²SCAN+rVV10 relaxation in a fixed cell, 3 runs (64 atoms, 8 k-points): from 43 s (4 steps) to 57 s (6 steps) on 16 vCPUs (AMD EPYC), summing to 2.4 min.", "r²SCAN+rVV10 single point, 5 runs (64 atoms): from 58 s (8 k-points, spin-polarised) to 83 s (32 k-points) on 16 vCPUs (AMD EPYC), summing to 5.8 min.", "r²SCAN+rVV10 single point, 2 runs (8 atoms): 12 s (64 k-points) and 15 s (256 k-points) on 4 vCPUs (AMD EPYC).", "Together these used 2.4 vCPU-hours.", "Its runs, timed or not, include those on the perfect crystal."]}}